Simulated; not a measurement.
{"formula": "BaPt4Ge12", "space_group": "Im-3", "property": "orbital make-up of the electronic states", "method": {"name": "r²SCAN, with Löwdin's projections of the states", "program": "our DFT code", "known_error": "In our tests on 61 crystals, our DFT code and VASP agreed within 0.05 eV on a centre and 1 point on a share nine times in ten, but another choice of orbitals often changes a share by 10 to 60% of itself, and typically moves a centre by 0.1 eV, or by 0.3 for an early metal's d and 0.7 for a metal's p."}, "notes": ["Our DFT code projects the states on free atoms' orbitals, made orthogonal by Löwdin's method, and our own script averages over energy, so counts and shares are approximate.", "A shell's centre is the mean energy of the middle 80% of its filled states, over all its element's atoms, and its marks are the means around their 10% and 90% points. Its count includes its share of the bonds, so a formally empty shell has one too.", "Energies are from the Fermi level, and states are counted down to −12 eV, or −17 for Ba 5p, Ge 4s and Ge 4p. A shell may have gaps between its marks, so its centre is a mean and needn't be a level. Weight in a distant band can pull a mark far out, and the centre too.", "Densities of states are of both spins, and are converged to about 5%, except beside narrow peaks and in dips. Those at the Fermi level are averaged over about 0.1 eV, so beside a steep edge they take in its tail.", "The rest of the states lies in shells that aren't named, such as most elements' outer s, or in no orbital, as between the atoms. Most metals' empty p shells aren't projected on, so their neighbours' counts and shares take in part of that weight.", "The empty d shell of Ba is projected on for the shares, and not for the counts.", "The d shell of Ba is wide enough to take in part of the neighbours' states, so its weight at the Fermi level can be too high.", "These states are calculated without spin–orbit coupling, which would split Ba 5p and Pt 5d."], "structure": {"cell": {"a": 8.717}, "sites": [["Ba", "2a", 0, 0, 0], ["Pt", "8c", 0.25, 0.25, 0.25], ["Ge", "24g", 0, 0.1518, 0.3566]], "relaxed_in": "r²SCAN", "starting_structure": "a calculated one from the Materials Project"}, "values": {"filled_shells": {"Ba 5p": {"electrons_per_atom": 5.9, "centre_eV": -13.19, "lower_mark_eV": -13.3, "upper_mark_eV": -11.2}, "Pt 5d": {"electrons_per_atom": 8.9, "centre_eV": -3.72, "lower_mark_eV": -5.8, "upper_mark_eV": -2.0}, "Ge 4s": {"electrons_per_atom": 1.5, "centre_eV": -8.12, "lower_mark_eV": -11.1, "upper_mark_eV": -2.7}, "Ge 4p": {"electrons_per_atom": 2.6, "centre_eV": -3.12, "lower_mark_eV": -8.3, "upper_mark_eV": -0.5}}, "states_at_the_fermi_level_per_eV_per_atom": 0.51, "mean_states_per_eV_per_atom_in_ranges_from_the_fermi_level": {"−1.5 to 0 eV": 0.57, "−0.3 to 0 eV": 0.51, "0 to 0.3 eV": 0.5, "0 to 1.5 eV": 0.24}, "shares_at_the_fermi_level_percent": {"Ge 4p": 78, "Pt 5d": 8, "Ge 4s": 5, "Ba 5d": 4, "the rest": 5}, "states_at_the_fermi_level_per_eV_per_atom_of_its_element": {"Ba 5d": 0.33, "Pt 5d": 0.17, "Ge 4s": 0.037, "Ge 4p": 0.57}}, "ground_state": {"method": "r²SCAN", "program": "our DFT code", "energy_above_hull_meV_per_atom": 11, "magnetic_order": "none"}, "notes_on_the_results": {"notes": ["Within 1.5 eV of the Fermi level the density of states, per eV and atom and averaged over about 0.1 eV, is highest (0.66) at −0.85 eV. It stays above half of that from −2.33 to +0.47 eV. Within 1.5 eV of the Fermi level it is lowest (0.012) at the upper end of that range."]}, "run_times": {"this_property": ["Our DFT code, r²SCAN single point with density of states, 2 runs (17 atoms, 6×6×6 k-mesh, 11×11×11 k-mesh for the density of states): 26 to 31 s each on 16 vCPUs (AMD EPYC).", "Of these, the runs added for the analysis of the shells (methods run: r²SCAN) used 6.9 vCPU-minutes.", "Of these, the runs added for the analysis of the Fermi level (methods run: r²SCAN) used 8.3 vCPU-minutes.", "A calculation may also rest on runs that weren't added for it."]}}